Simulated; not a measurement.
{"formula": "GaAl3O6", "space_group": "P-1", "property": "a calculation that gave no result", "of": {"calculation": "a search for hops in a learned potential", "settings": {"ion": "Al", "by": "interstitial"}}, "method": {"name": "a search for hops in a learned potential, for the crystal as relaxed in r²SCAN", "program": "UPET 0.3.1, and the DFT code"}, "notes": ["The remaining notes are on the crystal's structure and ground state.", "The gap in r²SCAN is typically 20 to 30% too narrow, by our tests."], "structure": {"cell": {"a": 5.67, "b": 5.864, "c": 6.13, "alpha": 76.17, "beta": 76.28, "gamma": 89.99}, "sites": [["Ga", "2i", 0.2041, 0.2051, 0.181], ["Al", "2i", 0.2035, 0.7043, 0.1822], ["Al", "2i", 0.3173, 0.0799, 0.6822], ["Al", "2i", 0.3179, 0.579, 0.6813], ["O", "2i", 0.1093, 0.3299, 0.6803], ["O", "2i", 0.1165, 0.8329, 0.6678], ["O", "2i", 0.2577, 0.5078, 0.003], ["O", "2i", 0.2586, 0.9907, 0.0034], ["O", "2i", 0.433, 0.6613, 0.3453], ["O", "2i", 0.4389, 0.1643, 0.3518]], "relaxed_in": "r²SCAN", "starting_structure": "an ordered model of a disordered alloy, made by putting other elements into a structure from the Materials Project or the Crystallography Open Database and relaxing it with the learned potential PET-OMat"}, "ground_state": {"method": "r²SCAN", "program": "dft", "energy_above_hull_meV_per_atom": 12, "magnetic_order": "none"}, "notes_on_the_results": {"notes": ["No barrier is given for interstitial Al, since the search in the learned potential failed to reach the saddle of a hop that may decide the barrier, and a second search, in PET-OMat, gave no sound path either. So DFT had no sound path to calculate. The search ran in the learned potential PET-MAD, in a supercell of 80 atoms that repeats every 8.4 Å, with the crystal's lattice held. The interstitial and its saddles were then relaxed again in a cell of 320 atoms (13.6 Å), whose energies are given. The potential has no notion of charge. The interstitial can rest in several forms. The lowest turned up only along one of the paths, and is at (0.09, 0.26, 0.02), with 4 O at 1.76 to 1.92 Å, 1 more O at 2.28 Å and 1 Ga at 2.51 Å (1 atom of Ga has moved 1.6 Å). Form A, which is 0.01 eV lower, is at (0.10, 0.23, 0.03), with 4 O at 1.75 to 1.94 Å and 1 Ga at 2.45 Å (1 atom of Ga has moved 1.5 Å). Form B, which is 0.53 eV higher, is at (0.40, 0.21, 0.06), with 3 O at 1.78 to 1.87 Å, 3 more O at 2.10 to 2.37 Å and 1 Ga at 2.38 Å (1 atom of Ga has moved 1.5 Å). Form C, which is 0.22 eV higher, is at (0.13, 0.13, 0.46), with 4 O at 1.76 to 1.86 Å and 1 Ga at 2.24 Å. Those heights are against the first, which is the lowest in the cell of 80 atoms, but not in a larger one. Energies are counted from the interstitial's lowest form. The interstitial's lowest hops are one from form A to form B, of 1.76 Å, with its saddle at 1.40 eV (0.50 in the smaller cell); one from form C to form B, of 2.49 Å, at 1.51 eV (2.62 in the smaller cell); one from form A to form A, of 3.12 Å, at 1.98 eV (2.94 in the smaller cell); one from form A to form B, of 3.85 Å, at 2.94 eV in the smaller cell. A saddle that is given only for the smaller cell couldn't be followed into the larger. Of 40 candidate hops, 4 were followed to a saddle. As the potential relaxes them, without DFT, the hops that it followed to a saddle cross the crystal along a at 2.94 eV, which is at best an upper limit. That figure doesn't count as a value. Halfway along, and roughly relaxed by the potential in the smaller cell, one hop whose saddle wasn't reached lies at 1.04 eV. The search broke down there, so that is no result. Its band had its highest image at 61.75 eV when given up, which is no result either. The search was then repeated with PET-OMat as the potential. As the potential relaxes them, without DFT, the hops that it followed to a saddle cross the crystal along [1 1 −1] at 1.04 eV, which fails a check and may be far off. That figure doesn't count as a value. Halfway along, and roughly relaxed by the potential in the smaller cell, 3 hops whose saddles weren't reached lie at 1.12 eV, 3.41 eV and 3.91 eV. The search broke down there, so that is no result. Their bands had their highest images at 52.39 eV, 87.94 eV and 67.80 eV when given up, which is no result either. Every barrier, place, length and energy here, but the perfect crystal's, comes from structures that the learned potential relaxed and DFT didn't. Fixed settings of the search for hops, unless a run says otherwise: BFGS relaxes the defect's forms to 0.015 eV/Å or for 150 steps, whichever comes first. A band starts with 5 to 9 images between its ends, and has springs of 1 eV/Å² and the improved tangent. FIRE moves it to 0.3 eV/Å or for 25 steps, and then, with its top image climbing and looser limits for the others, to 0.04 eV/Å or for 80 steps. A band that passes a resting place is split there. A top image that hasn't settled is then moved on its own, by BFGS. A hop is given up if its ends relax to other places, if over 0.12 eV/Å is left on its top image, or if an atom jumps over 2.2 Å between images. In a larger cell BFGS relaxes each form and saddle to 0.01 eV/Å or for 110 steps, with a saddle kept from moving along its band. Any band still running 120 minutes into the search is stopped, and so is any relaxation at 180 minutes. Within one search, any second potential only recalculates the energies, with no atom moved, and its figures aren't given here."]}, "run_times": {"this_calculation": ["The learned potential PET-MAD, relaxations and nudged elastic bands for an interstitial's hops (81 atoms, at least 4 paths, minima and saddles relaxed again with 321 atoms): 2.0 h on 16 vCPUs (AMD EPYC).", "The learned potential PET-OMat, relaxations and nudged elastic bands for an interstitial's hops (81 atoms, at least 6 paths, minima and saddles relaxed again with 321 atoms): 2.1 h on 16 vCPUs (AMD EPYC).", "Together these used 67 vCPU-hours."]}}